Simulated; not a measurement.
{"formula": "La3TaO7", "space_group": "Cmcm", "property": "vacancy", "of": {"defect": "O vacancy", "site": ["O", "16h", 0.1242, 0.315, 0.533], "charge": 0}, "method": {"name": "r²SCAN supercell, relaxed in a fixed cell", "program": "dft", "known_error": "In 25 pure metals the vacancy's energy was 0.3 eV from the measured one on average and up to 1.1 eV off, and O's in twelve oxides 0.8 eV and up to 1.9; no alloy or metallic compound was checked, and of magnetic compounds only two oxides, whose O vacancies were 0.3 and 0.9 eV too high."}, "notes": ["It is in a supercell of 66 atoms that repeats every 10.3 Å.", "In the compound the chemical potential of O is at most its element's, and wherever it is lower, the vacancy costs less by as much.", "Only the neutral defect was calculated, though in a crystal with a gap a charged one may cost less.", "An element's sites are numbered in the order in which the structure lists them.", "The values leave out spin–orbit coupling.", "The remaining notes are on the crystal's structure and ground state.", "In a wide-gap oxide of Ti, V, Nb, Ta, Mo or W, the gap in r²SCAN is typically 0 to 15% below the measured edge of absorption, by our tests."], "caution": "The crystal's structure or ground state is in some doubt; see the notes after the results.", "values": {"formation_energy_with_its_atom_put_in_its_element_eV": 6.68, "the_same_with_no_atom_moved_eV": 6.9, "element_as": "O₂ molecules", "change_of_net_moment_muB": 0.0}, "structure": {"cell": {"a": 11.198, "b": 7.58, "c": 7.778}, "sites": [["La", "4a", 0, 0, 0], ["La", "8g", 0.2269, 0.2982, 0.25], ["Ta", "4b", 0, 0.5, 0], ["O", "4c", 0, 0.4375, 0.25], ["O", "8g", 0.1301, 0.0246, 0.25], ["O", "16h", 0.1242, 0.315, 0.533]], "relaxed_in": "r²SCAN", "starting_structure": "a calculated one from the Materials Project"}, "ground_state": {"method": "r²SCAN", "program": "dft", "energy_above_hull_meV_per_atom": 0, "magnetic_order": "none"}, "notes_on_the_results": {"notes": ["Of the sites that DFT relaxed, the cheapest is O3.", "Relaxing moves the nearest atom, Ta, by 0.01 Å inwards. The only distance that shortens by 0.4 Å or more, to under 3.6 Å, is La–O, from 3.57 to 2.95 Å.", "The crystal's gap in r²SCAN is 3.98 eV, and the vacancy leaves 2.0 electrons in it, about 3.1 eV above the valence band.", "A learned potential (PET-OMat) gave DFT its first guesses, and found no other low minimum by pushing the atoms around this vacancy. Also relaxed: O1, 0.01 eV higher (its largest move is La's 0.17 Å and its highest filled level lies about 2.3 eV above the valence band); O3 from the undistorted crystal, 0.08 eV higher (its largest move is La's 0.18 Å and its highest filled level lies about 3.2 eV above the valence band); O2, 0.56 eV higher (its largest move is O's 0.19 Å and its highest filled level lies about 3.8 eV above the valence band).", "The remaining notes are on the crystal's structure and ground state.", "Learned potentials relaxed some other structures of this formula and put them higher, and DFT didn't calculate them, so one may still be lower."]}, "run_times": {"this_property": ["The learned potential PET-OMat, relaxations of a supercell with a vacancy (65 atoms, 3 defect positions): 94 s on 16 vCPUs (AMD EPYC).", "r²SCAN relaxation in a fixed cell, 6 runs (9 k-points): from 5.7 min (66 atoms, 6 steps) to 11 min (65 atoms, 15 steps) on 16 vCPUs, summing to 49 min.", "r²SCAN single point, 17 runs: from 30 s (66 atoms, 18 k-points) to 6.5 min (65 atoms, 9 k-points, spin-polarised) on 16 vCPUs, summing to 41 min.", "r²SCAN single point (22 atoms, 54 k-points): 10 s on 4 vCPUs (AMD EPYC).", "Together these used 25 vCPU-hours.", "Its runs, timed or not, include those on the perfect crystal, but not any shared ones behind its element's energy."]}}